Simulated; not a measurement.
{"step": "Rh(CH2CHCH2)2* → Rh(CH2CHCH2)* + CH2CHCH2*", "face": "RhAl(110)", "about": "Part of a network of reactions for the thermal atomic layer deposition of RhAl on itself. The slab was cut from the crystal at rev-vdW-DF2's lattice (a = 2.990 Å), and is 6.4 Å thick, with its lowest 50% of atoms held and Al and Rh outermost. In rev-vdW-DF2 it had the lowest surface energy of 8 endings of 5 low-index faces that aren't polar, each in its smallest cell, at chemical potentials midway between those of the film's equilibria with its two neighbouring solids. In rev-vdW-DF2's tests of this slab with Cl, CO and an adatom, a finer k-mesh than the energies' moved an energy of adsorption by up to 0.04 eV (2.3%), a wider cell (where the site was the same) by 0.009 eV (0.5%), and more held layers by 0.06 eV (3.7%), where the percentages are of those energies' mean size.", "method": "Plane-wave PAW DFT in our DFT code. rev-vdW-DF2 made the structures and vibrations, from starts that learned potentials proposed, and r²SCAN+rVV10, optB88-vdW and RPBE are single points on those structures. optB88-vdW is close kin to rev-vdW-DF2, so their agreement shows little, and RPBE has no dispersion, so it binds large fragments too weakly. A star marks what is adsorbed. Each fragment is alone in its cell on a clean face, where a film that grows is crowded and rough. Energies are electronic, with no zero-point energy unless they say so. The slab is Al32Rh32, with its lowest 32 atoms held, in a cell of 1.01 nm² by 25 Å, with a dipole correction. Its k-mesh is 2×2 shifted for structures and 3×3 for energies, which are extrapolated from a Gaussian smearing of 0.2 eV. Each energy had a search for lower electronic states. rev-vdW-DF2's also tested for a magnet, and the other methods have spin only where it found one. Wavenumbers are with the slab held still, so by the reduced mass the stretch of a bond to one of its atoms is too low, by up to about half where that atom is much the lighter. Reactants and products are each at their lowest found, and apart, from runs that aren't among those timed here. Atoms count as bonded within 1.22 times the sum of their covalent radii plus 0.1 Å, and hollows of different stacking aren't told apart.", "search": "The learned potential PET-MAD began 32 scans, and refined the lowest, which it also tried at 24 other places. Another learned potential climbed from 32 copies of the lowest tops. DFT tried 3 of the lowest paths, and a lower one may exist. Moves between sites and conformers are taken to be faster than the step. One calculator jumped between all these structures, which is the likely cause of any warning on its trajectory's energy.", "known_errors": ["Against 15 barriers of small molecules on Ru, Rh, Ir and NiAl, derived from measurements (three are those of functionals that match molecular beams, one of them RPBE), the mean absolute error was 0.41 eV (46% of the mean size) in rev-vdW-DF2, 0.50 (55%) in r²SCAN+rVV10, 0.35 (39%) in optB88-vdW and 0.16 (18%) in RPBE. On average rev-vdW-DF2 put the 7 from the gas 0.56 eV (77%) too low, the 5 splittings on the surface 0.29 eV (31%) too low and the 3 recombinations 0.28 eV (22%) too high. In rev-vdW-DF2, 29 differences between them of over 0.2 eV (0.87 on average) were 58% off, and 86% had the right sign. So rev-vdW-DF2 missed our pass mark (0.2 eV and 25%, with differences under 50% off and 85% right in sign). RPBE met it. Trends between faces are barely tested. No measured case had a halogen, a precursor or a large ligand, or was on Mo or a silicide.", "In all 26 whole reactions that were checked against tabulated enthalpies (of metal halides, carbonyls and RuO₄), all four methods put the way from the gaseous precursor to the film too far uphill, by a mean 1.6 to 1.9 eV a molecule (47% to 57% of the mean size). Their spread doesn't show this error, and how it's shared among the steps is unknown.", "A random 162 steps were searched again on PET-MAD alone, about three times as hard and from another seed. In rev-vdW-DF2 its top was over 0.1 eV lower (about 14% of a typical barrier) in 24, and that much higher in 11. Only 10 of the lower ones were converged saddles that lead to the products, and those were at most 0.5 eV lower.", "As a test of the program alone, VASP made r²SCAN+rVV10 single points on the same structures for 1099 steps of smaller fragments without spin. Its barriers differed from our DFT code's by a mean 0.004 eV (0.6% of their mean size), and by at most 0.03."], "outcome": "The top is a saddle that was converged on DFT's forces, with a negative curvature along its mode. DFT relaxations from its two sides gave the structures before and after it. Those could stop at 0.05 eV/Å, so either may be a shelf and no true minimum.", "top_above_the_reactants_eV": {"rev-vdW-DF2": 0.68, "r²SCAN+rVV10": 0.77, "optB88-vdW": 0.51, "RPBE": 0.38, "range": "0.39 eV, 67% of their mean size (0.26 eV without RPBE)"}, "reaction_energy_eV": {"rev-vdW-DF2": 0.09, "r²SCAN+rVV10": 0.16, "optB88-vdW": -0.01, "RPBE": -0.31, "range": "0.47 eV, 330% of their mean size (0.17 eV without RPBE)", "signs": "differ, but only by RPBE's"}, "rates": {"about": "By transition-state theory, at kT/h over the highest in free energy of the top and the two sides, with no tunnelling, diffusion or count of equivalent paths. Where two fragments meet, a constant is per site, and is to be multiplied by both coverages. The adsorbate's atoms vibrate harmonically on a rigid slab, with imaginary modes and those under 50 cm⁻¹ raised to that, which understates the entropy of what is loosely bound.", "°C": [200, 300, 400], "forward": {"rev-vdW-DF2_zero_point_change_to_the_top_eV": -0.01, "rev-vdW-DF2_prefactor_over_the_top_at_300_°C_per_s": "6.0e+13", "log10_rate_constant_per_s": {"rev-vdW-DF2": [6.6, 7.9, 8.9], "r²SCAN+rVV10": [5.6, 7.1, 8.2], "optB88-vdW": [8.4, 9.4, 10.1], "RPBE": [9.8, 10.6, 11.1], "range": [4.2, 3.5, 2.9], "range_without_RPBE": [2.8, 2.3, 1.9]}}, "backward": {"rev-vdW-DF2_zero_point_change_to_the_top_eV": -0.05, "rev-vdW-DF2_prefactor_over_the_top_at_300_°C_per_s": "5.5e+12", "log10_rate_constant_per_s": {"rev-vdW-DF2": [6.9, 8.0, 8.7], "r²SCAN+rVV10": [6.7, 7.8, 8.5], "optB88-vdW": [7.6, 8.6, 9.2], "RPBE": [5.8, 7.1, 7.9], "range": [1.8, 1.5, 1.3], "range_without_RPBE": [0.9, 0.8, 0.7]}}}, "in_rev-vdW-DF2": {"apart": {"Rh(CH2CHCH2)2*": "Rh to 2 Al and 2 Rh; C to 1 Rh (×4)", "Rh(CH2CHCH2)*": "Rh to 2 Al and 1 Rh", "CH2CHCH2*": "C to 1 Rh (×3)"}, "along_the_path": {"before": {"eV_against_the_top_on_the_structures_mesh": -0.42, "parting_Rh1–C2_Å": 2.42, "bonded": "Rh to 2 Al and 2 Rh; C to 1 Rh (×3)"}, "top": {"eV_against_the_top_on_the_structures_mesh": 0.0, "parting_Rh1–C2_Å": 3.97, "bonded": "Rh to 2 Al and 2 Rh; C to 1 Al; C to 1 Rh (×2)"}, "after": {"eV_against_the_top_on_the_structures_mesh": -0.01, "parting_Rh1–C2_Å": 4.22, "bonded": "Rh to 2 Al and 2 Rh; C to 1 Al; C to 1 Rh (×2)"}}, "at_the_top": {"bonds_to_the_slab_Å": {"Rh1–Al(s)": [2.32, 2.43], "Rh1–Rh(s)": [2.79, 2.82], "C2–Al(s)": [2.12], "C5–Rh(s)": [2.3], "C7–Rh(s)": [2.23]}, "own_bonds_Å": {"C2–C5": 1.47, "C5–C7": 1.41, "Rh1–C10": 2.2, "Rh1–C13": 2.15, "C10–C13": 1.42, "Rh1–C15": 2.19, "C13–C15": 1.42}, "bader_charge_e": -1.46, "bader_charges_e": {"Rh1": -0.72, "C2": -0.5, "C5": -0.09, "C7": -0.14, "C10": -0.13, "C13": -0.06, "C15": -0.11}, "work_function_eV": {"clean": 5.05, "with_it": 4.38}, "d_band_centre_of_the_bonded_atoms_when_clean_eV": -1.61, "largest_move_of_a_slab_atom_Å": 0.19, "wavenumbers_cm-1": "23i 42 54 72 100 119 125 133 159 268 311 330 333 384 409 459 468 544 670 707 745 841 866 874 899 909 919 938 947 966 994 1169 1193 1198 1201 1336 1375 1392 1445 1449 1477 2945 2979 2987 3012 3020 3021 3045 3075 3118 3119", "structure_Å": "Rh1 0.00 0.00 1.69; C2 -1.95 3.44 2.08; H3 -1.80 2.37 2.31; H4 -2.77 3.87 2.66; C5 -0.71 4.22 2.07; H6 -0.82 5.29 2.27; C7 0.60 3.69 2.15; H8 0.73 2.64 2.43; H9 1.40 4.37 2.45; C10 -0.96 0.16 3.66; H11 -0.66 1.17 3.97; H12 -2.01 -0.08 3.79; C13 0.01 -0.88 3.65; H14 -0.33 -1.92 3.66; C15 1.35 -0.61 3.31; H16 2.05 -1.43 3.17; H17 1.81 0.35 3.57; Al(s) 1.00 1.38 -0.04; Al(s) -0.92 -1.25 -0.04; Rh(s) 1.79 -1.12 -0.18; Rh(s) -1.66 1.31 -0.13; Al(s) -2.63 3.75 0.09; Rh(s) 0.13 3.84 -0.04"}}, "run_times": ["a search for a fragment's poses with the learned potential PET-MAD (81 atoms): 672 s on 16 vCPUs (Intel Xeon).", "a search for a step's saddles with the learned potential PET-MAD (81 atoms): 1,587 s on 16 vCPUs (Intel Xeon).", "rev-vdW-DF2 search for a saddle and its ends in our DFT code, with the learned potential PET-MAD choosing the steps, 2 runs (81 atoms): 446 to 3,316 s each on 16 vCPUs (Intel Xeon).", "rev-vdW-DF2 relaxation of a slab in our DFT code (64 atoms): 21 s on 16 vCPUs (AMD EPYC).", "rev-vdW-DF2 single point on a slab in our DFT code, with a search for lower electronic states, 3 runs (64 to 81 atoms): 12 to 173 s each on 16 vCPUs (AMD EPYC).", "r²SCAN+rVV10 single point on a slab in our DFT code, with a search for lower electronic states, 2 runs (64 to 81 atoms): 72 to 109 s each on 16 vCPUs (AMD EPYC).", "optB88-vdW single point on a slab in our DFT code, with a search for lower electronic states, 2 runs (64 to 81 atoms): 21 to 69 s each on 16 vCPUs (AMD EPYC, Intel Xeon).", "RPBE single point on a slab in our DFT code, with a search for lower electronic states, 2 runs (64 to 81 atoms): 18 to 34 s each on 16 vCPUs (AMD EPYC, Intel Xeon).", "searches for saddles and their ends with a learned potential, and not DFT (81 atoms): 26 s on one shared H100.", "rev-vdW-DF2 force constants of an adsorbate by finite differences in our DFT code, 3 runs (81 atoms): 471 to 2,263 s each on 16 vCPUs (AMD EPYC, Intel Xeon)."]}